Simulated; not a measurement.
{"formula": "Ba9In4N", "space_group": "I4/m", "property": "orbital make-up of the electronic states", "method": {"name": "r²SCAN, with Löwdin's projections of the states", "program": "our DFT code", "known_error": "In our tests on 61 crystals, our DFT code and VASP agreed within 0.05 eV on a centre and 1 point on a share nine times in ten, but another choice of orbitals often changes a share by 10 to 60% of itself, and typically moves a centre by 0.1 eV, or by 0.3 for an early metal's d and 0.7 for a metal's p."}, "notes": ["Our DFT code projects the states on free atoms' orbitals, made orthogonal by Löwdin's method, and our own script averages over energy, so counts and shares are approximate.", "A shell's centre is the mean energy of the middle 80% of its filled states, over all its element's atoms, and its marks are the means around their 10% and 90% points. Its count includes its share of the bonds, so a formally empty shell has one too.", "What a shell has below the lowest energy that is counted, as in the 2s bands of N, O and F, is left out, so its count can be short.", "Energies are from the Fermi level, and states are counted down to −12 eV, or −17 for Ba 5p and In 5s. A shell may have gaps between its marks, so its centre is a mean and needn't be a level. Weight in a distant band can pull a mark far out, and the centre too.", "Densities of states are of both spins, and are converged to about 5%, except beside narrow peaks and in dips. Those at the Fermi level are averaged over about 0.1 eV, so beside a steep edge they take in its tail.", "The rest of the states lies in shells that aren't named, such as most elements' outer s, or in no orbital, as between the atoms. Most metals' empty p shells aren't projected on, so their neighbours' counts and shares take in part of that weight.", "The empty d shell of Ba is projected on for the shares, and not for the counts.", "The d shell of Ba is wide enough to take in part of the neighbours' states, so its weight at the Fermi level can be too high.", "These states are calculated without spin–orbit coupling, which would split Ba 5p and In 5p."], "caution": "The crystal's structure or ground state is in some doubt; see the notes after the results.", "structure": {"cell": {"a": 14.096, "c": 5.958}, "sites": [["Ba", "2a", 0, 0, 0], ["Ba", "8h", 0.1126, 0.3614, 0], ["Ba", "8h", 0.3331, 0.5898, 0], ["In", "8h", 0.1123, 0.7583, 0], ["N", "2b", 0, 0, 0.5]], "relaxed_in": "r²SCAN", "starting_structure": "a calculated one, made by putting other elements into a structure from the Materials Project or the Crystallography Open Database and relaxing it with the learned potential PET-OMat"}, "values": {"filled_shells": {"Ba 5p": {"electrons_per_atom": 6.0, "centre_eV": -14.13, "lower_mark_eV": -14.6, "upper_mark_eV": -13.5}, "In 5s": {"electrons_per_atom": 1.7, "centre_eV": -4.83, "lower_mark_eV": -5.3, "upper_mark_eV": -4.0}, "In 5p": {"electrons_per_atom": 3.1, "centre_eV": -0.65, "lower_mark_eV": -1.4, "upper_mark_eV": -0.1}, "N 2p": {"electrons_per_atom": 4.7, "centre_eV": -1.63, "lower_mark_eV": -2.1, "upper_mark_eV": -1.0}}, "states_at_the_fermi_level_per_eV_per_atom": 0.77, "mean_states_per_eV_per_atom_in_ranges_from_the_fermi_level": {"−1.5 to 0 eV": 0.9, "−0.3 to 0 eV": 1.04, "0 to 0.3 eV": 0.76, "0 to 1.5 eV": 0.75}, "shares_at_the_fermi_level_percent": {"In 5p": 48, "Ba 5d": 41, "N 2p": 2, "In 5s": 1, "the rest": 8}, "states_at_the_fermi_level_per_eV_per_atom_of_its_element": {"Ba 5d": 0.49, "In 5s": 0.018, "In 5p": 1.3, "N 2p": 0.18}}, "ground_state": {"method": "r²SCAN", "program": "our DFT code", "energy_above_hull_meV_per_atom": 18, "magnetic_order": "antiferromagnetic"}, "notes_on_the_results": {"notes": ["Within 1.5 eV of the Fermi level the density of states, per eV and atom and averaged over about 0.1 eV, is highest (1.18) at +1.40 eV. Within 1.5 eV of the Fermi level it is lowest (0.35) at +0.55 eV.", "The remaining notes are on the crystal's structure and ground state.", "DFT often gives a metal weak moments that the real one lacks, so this one's may not be real."]}, "run_times": {"this_property": ["Our DFT code, r²SCAN single point with density of states, 4 runs (14 atoms, 7×7×7 k-mesh, 12×12×12 k-mesh for the density of states, spin-polarised): 11 to 19 min each on 16 vCPUs (AMD EPYC), summing to 56 min.", "Of these, the runs added for the analysis of the shells (methods run: r²SCAN) used 8.0 vCPU-hours.", "Of these, the runs added for the analysis of the Fermi level (methods run: r²SCAN) used 7.0 vCPU-hours.", "A calculation may also rest on runs that weren't added for it."]}}